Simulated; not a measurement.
{"material": "amorphous SiO₂/largely crystalline HfO₂ with an oxide layer of 75% C and 25% La", "family": "dipole layers between amorphous silica and largely crystalline hafnia", "design": {"dopant": "La", "codopant": "C", "share": 75}, "added_cations_1e14_per_cm2": {"C": 5.44, "La": 1.81}, "method": "Learned potentials made this structure. NEP89 quenched the two films, and PET-MAD relaxed them, and then, with every mass set to 25 u, melted the middle of the stack at 5000 K, held it at 3200 K for 4.5 ps, cooled it to 1400 K in 9 ps and then to 100 K, and relaxed it. r²SCAN at 500 eV (PAW, Γ point, dipole correction) then relaxed it for up to 12 steps, towards 0.12 eV/Å. Atoms tagged 0 stayed where the potentials put them, and those tagged 2 moved as one body. The undoped stacks' and crystalline oxides' values were calculated beforehand in the DFT code, with the same PAW files. A threshold shift is the vacuum step of a blank, which is the same stack with a layer of HfO₂, less this stack's. In trials with C alone, no chain of bonds joined the silica to the hafnia in 12 of 16 cells. The shift of such a cell is that of two separate faces with the oxide between them, and not of a bonded gate stack. About half of the carbon was free CO₂.", "check_against_measurements": "This method missed its check: for six elements, differences between mean shifts were 0.32 V off, where 0.25 was allowed and predicting no change gives 0.44. That supports a large change's direction, and not its size. The other quantities are unchecked.", "limits": "There is no silicon channel, gate metal or fixed charge, and the layer was put at the interface by hand. The potentials have no explicit long-range electrostatics. PET-MAD's energies favour large dipoles more than r²SCAN's do, so it probably exaggerates differences between layers. The slab's free faces can set its gap. The melt's height is fixed by an assumed volume for each oxide, which the added thickness mostly repeats.", "note": "This is one small glass. Its step scatters from glass to glass by 0.6 to 1.2 V, depending on the layer, so only the mean of many is a prediction. A state's shares are as the DFT code divides it among the atoms, and another division would give other shares.", "zero_of_the_shifts": "The blank only adds HfO₂ to HfO₂, which should shift nothing, yet its vacuum step lies 0.26 ± 0.05 V from that of the stack with no layer, for an unknown cause. So the zero of these shifts is unsure by about that much, and those from the blank were mostly more negative than the measured ones.", "r2SCAN": {"vacuum_step_hafnia_less_silica_eV": -0.763, "slab_gap_eV": 3.897, "highest_filled_state_shares": {"O": 0.95, "Si": 0.0, "Hf": 0.05, "C": 0.0, "La": 0.0}, "lowest_empty_state_shares": {"O": 0.49, "Si": 0.0, "Hf": 0.18, "C": 0.26, "La": 0.06}, "threshold_shift_V": -0.897, "largest_force_left_eV_per_angstrom": 1.142, "dopants": {"C": {"effective_coordination_number": 2.09, "oxygen_bond_angstrom": 1.192, "share_of_its_oxygens_on_Si": 0.0, "share_of_its_oxygens_on_Hf": 0.38}, "La": {"effective_coordination_number": 5.44, "oxygen_bond_angstrom": 2.444, "share_of_its_oxygens_on_Si": 0.31, "share_of_its_oxygens_on_Hf": 0.69}}, "Si_O_Si_bridges": 44, "oxygens_on_one_Si": 8, "O_O_bonds": 1}, "structure_from_the_learned_potentials": {"cell_angstrom": [10.5, 10.5, 30.0], "elements": "O O O O O O Si O O O O Si O Si O O O O O O Si Si O O O Si O O Si Si O O Si O O O Si Si O O O Si O Si O Si O O O O O Si Si Si O O Si Si O Si O Si O Si O O O Si O O O Si O Hf Hf O O Hf O Hf Hf O O Hf O O Hf O O O O O Hf Hf Hf O O O O O O Hf O Hf O O O Hf O Hf O Hf Hf Hf O O Hf O O O O O O Hf O O O O O O O O Hf O O O Hf Hf O O Hf Hf O O O C O O O O La C O O C La C O O O O O O C C O O", "tags": "01110010100100101010101110010100001011001011010001100111001001001101110112221122112222222111111122212222122211122111112121111222112112212122211111111111111111111111111", "positions_angstrom": [[5.513, 0.102, 5.447], [9.7, 0.66, 9.717], [3.052, 6.343, 12.374], [6.735, 6.456, 9.521], [1.048, 9.253, 6.211], [4.401, 6.578, 8.335], [4.329, 3.692, 9.575], [0.268, 1.223, 5.406], [3.793, 9.094, 15.709], [9.171, 1.807, 7.392], [7.974, 6.078, 5.278], [7.285, 9.916, 11.031], [6.774, 4.021, 6.256], [9.333, 6.546, 8.02], [8.644, 10.384, 11.779], [2.059, 8.61, 8.524], [7.811, 8.709, 10.079], [5.366, 3.629, 8.338], [9.28, 6.552, 9.651], [2.837, 3.448, 8.898], [5.423, 7.399, 9.266], [8.251, 4.642, 6.056], [3.948, 5.128, 10.352], [7.723, 7.035, 12.002], [6.463, 9.405, 12.314], [6.03, 10.327, 8.461], [4.247, 4.987, 6.293], [6.411, 0.282, 9.98], [10.263, 1.562, 8.545], [1.652, 8.468, 10.082], [8.074, 7.434, 7.465], [4.642, 2.486, 6.039], [9.298, 1.867, 5.772], [9.106, 3.44, 5.334], [0.621, 0.301, 12.115], [2.879, 0.58, 5.946], [6.162, 8.484, 20.127], [2.528, 5.659, 10.993], [4.71, 0.629, 7.921], [7.489, 8.835, 5.351], [8.371, 2.31, 17.066], [4.408, 0.924, 6.331], [1.745, 6.862, 10.279], [2.212, 0.421, 11.723], [7.22, 0.104, 7.408], [4.689, 6.468, 12.239], [5.75, 8.758, 8.224], [9.016, 5.047, 7.446], [2.831, 7.26, 6.39], [2.129, 1.71, 10.701], [0.113, 8.872, 10.449], [1.318, 0.357, 6.326], [1.547, 7.996, 7.117], [1.685, 3.08, 9.978], [9.254, 5.712, 16.142], [1.61, 4.314, 11.075], [7.268, 7.373, 6.032], [4.265, 6.544, 6.713], [7.715, 8.174, 14.409], [5.257, 3.793, 6.725], [1.049, 0.831, 7.863], [6.861, 8.012, 13.057], [5.643, 7.14, 6.071], [7.098, 10.354, 5.796], [4.841, 2.716, 10.693], [4.905, 7.475, 10.837], [0.276, 7.023, 7.4], [10.059, 10.29, 11.029], [5.382, 7.426, 13.393], [0.266, 2.947, 9.224], [8.124, 0.929, 5.134], [7.942, 7.123, 10.382], [3.181, 0.713, 12.922], [0.429, 1.958, 24.435], [0.43, 7.213, 24.433], [5.682, 3.111, 24.857], [2.02, 8.691, 14.274], [4.243, 7.552, 17.65], [9.184, 8.362, 24.858], [9.181, 9.798, 23.33], [0.373, 0.679, 20.731], [7.978, 0.046, 18.939], [2.175, 8.36, 24.86], [7.429, 7.214, 24.438], [7.429, 0.708, 22.849], [3.929, 0.708, 22.847], [2.18, 4.547, 23.337], [5.68, 8.362, 24.866], [9.18, 5.92, 24.807], [5.788, 4.731, 21.205], [7.269, 5.203, 18.938], [2.679, 7.222, 20.734], [7.697, 7.193, 16.103], [3.838, 5.646, 20.713], [7.638, 1.002, 20.59], [0.326, 4.711, 18.683], [7.433, 3.435, 23.042], [3.93, 5.96, 22.852], [0.433, 5.951, 22.854], [3.941, 1.477, 17.764], [0.431, 3.425, 23.044], [3.929, 7.211, 24.438], [5.677, 0.67, 24.804], [2.179, 9.796, 23.328], [6.159, 2.157, 19.909], [0.43, 8.675, 23.035], [2.183, 5.918, 24.808], [5.681, 4.551, 23.332], [2.043, 4.647, 21.266], [1.9, 8.534, 19.587], [2.35, 1.69, 16.099], [5.679, 9.799, 23.334], [9.184, 4.549, 23.336], [7.414, 5.922, 20.742], [0.059, 7.431, 19.407], [9.133, 4.825, 21.211], [5.26, 4.923, 15.198], [1.517, 2.214, 20.221], [2.178, 3.107, 24.865], [9.187, 10.0, 21.205], [3.93, 3.434, 23.047], [9.386, 2.152, 20.577], [5.56, 7.207, 20.925], [5.684, 3.978, 18.831], [3.54, 6.251, 15.827], [9.179, 0.668, 24.802], [3.931, 8.682, 23.049], [0.429, 0.701, 22.85], [8.143, 0.973, 14.586], [5.815, 6.911, 16.382], [7.429, 5.961, 22.854], [3.94, 3.638, 19.799], [9.152, 8.948, 19.111], [9.18, 3.11, 24.862], [5.678, 5.92, 24.806], [4.445, 5.973, 18.808], [7.43, 1.964, 24.431], [0.325, 6.368, 17.654], [7.429, 8.682, 23.047], [2.178, 0.666, 24.8], [3.929, 1.96, 24.433], [0.342, 3.913, 20.443], [2.086, 10.059, 21.15], [3.497, 9.204, 18.671], [3.087, 4.388, 14.842], [3.14, 1.596, 16.926], [2.062, 7.333, 17.796], [2.568, 9.527, 10.902], [7.427, 5.336, 15.07], [9.111, 7.937, 17.34], [3.861, 1.456, 20.413], [2.912, 8.896, 14.966], [0.387, 10.035, 19.08], [5.17, 4.132, 16.98], [7.496, 2.763, 17.589], [4.39, 2.704, 12.89], [2.622, 5.345, 15.567], [9.153, 3.89, 14.763], [5.98, 9.909, 20.964], [5.57, 3.097, 14.662], [6.98, 1.781, 12.752], [7.778, 7.917, 20.23], [5.228, 5.061, 12.825], [7.57, 1.399, 13.686], [8.676, 4.849, 15.274], [1.449, 5.41, 16.009], [5.912, 8.442, 18.541]]}, "structure_after_r2SCAN": {"cell_angstrom": [10.5, 10.5, 30.0], "elements": "O O O O O O Si O O O O Si O Si O O O O O O Si Si O O O Si O O Si Si O O Si O O O Si Si O O O Si O Si O Si O O O O O Si Si Si O O Si Si O Si O Si O Si O O O Si O O O Si O Hf Hf O O Hf O Hf Hf O O Hf O O Hf O O O O O Hf Hf Hf O O O O O O Hf O Hf O O O Hf O Hf O Hf Hf Hf O O Hf O O O O O O Hf O O O O O O O O Hf O O O Hf Hf O O Hf Hf O O O C O O O O La C O O C La C O O O O O O C C O O", "tags": "01110010100100101010101110010100001011001011010001100111001001001101110112221122112222222111111122212222122211122111112121111222112112212122211111111111111111111111111", "positions_angstrom": [[5.513, 0.102, 5.447], [9.697, 0.643, 9.705], [3.174, 6.288, 12.355], [6.76, 6.437, 9.508], [1.048, 9.253, 6.211], [4.401, 6.578, 8.335], [4.325, 3.674, 9.571], [0.268, 1.223, 5.406], [4.035, 9.074, 15.204], [9.171, 1.807, 7.392], [7.974, 6.078, 5.278], [7.284, 9.876, 11.02], [6.774, 4.021, 6.256], [9.333, 6.546, 8.02], [8.622, 10.394, 11.771], [2.059, 8.61, 8.524], [7.822, 8.697, 10.05], [5.366, 3.629, 8.338], [9.316, 6.541, 9.646], [2.837, 3.448, 8.898], [5.467, 7.401, 9.206], [8.251, 4.642, 6.056], [3.996, 5.143, 10.369], [7.823, 7.03, 11.974], [6.467, 9.335, 12.304], [6.03, 10.327, 8.461], [4.247, 4.987, 6.293], [6.398, 0.262, 9.995], [10.263, 1.562, 8.545], [1.652, 8.463, 10.082], [8.074, 7.434, 7.465], [4.642, 2.486, 6.039], [9.298, 1.867, 5.772], [9.106, 3.44, 5.334], [0.621, 0.308, 12.093], [2.879, 0.58, 5.946], [6.598, 8.479, 19.574], [2.533, 5.643, 11.007], [4.71, 0.629, 7.921], [7.489, 8.835, 5.351], [9.156, 2.55, 16.867], [4.408, 0.924, 6.331], [1.767, 6.86, 10.314], [2.199, 0.416, 11.671], [7.22, 0.104, 7.408], [4.783, 6.338, 11.993], [5.75, 8.758, 8.224], [9.016, 5.047, 7.446], [2.831, 7.26, 6.39], [2.102, 1.669, 10.624], [0.115, 8.861, 10.461], [1.318, 0.357, 6.326], [1.547, 7.996, 7.117], [1.676, 3.068, 9.964], [9.459, 5.776, 15.785], [1.641, 4.292, 11.075], [7.268, 7.373, 6.032], [4.265, 6.544, 6.713], [7.78, 8.198, 14.407], [5.257, 3.793, 6.725], [1.049, 0.831, 7.863], [6.963, 7.966, 13.048], [5.643, 7.14, 6.071], [7.098, 10.354, 5.796], [4.726, 2.698, 10.749], [4.953, 7.488, 10.774], [0.276, 7.023, 7.4], [10.048, 10.285, 11.022], [5.521, 7.198, 13.27], [0.254, 2.951, 9.227], [8.124, 0.929, 5.134], [7.98, 7.112, 10.354], [3.158, 0.776, 12.863], [0.841, 1.982, 23.882], [0.842, 7.237, 23.88], [6.094, 3.136, 24.304], [2.047, 8.636, 14.074], [4.492, 7.54, 17.286], [9.595, 8.387, 24.305], [9.592, 9.822, 22.776], [0.794, 0.769, 20.213], [8.333, 0.088, 18.413], [2.587, 8.385, 24.306], [7.841, 7.239, 23.885], [7.841, 0.733, 22.296], [4.341, 0.733, 22.293], [2.592, 4.571, 22.783], [6.092, 8.386, 24.313], [9.592, 5.945, 24.254], [6.243, 4.72, 20.535], [7.626, 5.386, 18.269], [3.278, 7.264, 19.889], [7.856, 7.174, 16.11], [4.256, 5.628, 20.146], [8.067, 1.033, 20.091], [0.714, 4.803, 18.22], [7.845, 3.459, 22.489], [4.342, 5.984, 22.298], [0.845, 5.976, 22.301], [4.975, 1.334, 17.236], [0.843, 3.45, 22.491], [4.341, 7.235, 23.885], [6.089, 0.695, 24.25], [2.591, 9.82, 22.775], [6.634, 2.228, 19.412], [0.842, 8.7, 22.482], [2.594, 5.943, 24.255], [6.093, 4.576, 22.779], [2.485, 4.711, 20.7], [2.296, 8.668, 19.053], [3.42, 1.487, 15.523], [6.091, 9.824, 22.781], [9.595, 4.574, 22.782], [7.854, 5.96, 20.185], [0.478, 7.525, 18.974], [9.526, 4.851, 20.641], [5.46, 5.298, 14.647], [1.961, 2.268, 19.728], [2.59, 3.132, 24.311], [9.608, 10.037, 20.646], [4.342, 3.458, 22.494], [9.788, 2.184, 20.059], [5.986, 7.198, 20.347], [6.134, 3.956, 18.384], [3.68, 6.249, 15.343], [9.591, 0.692, 24.249], [4.343, 8.707, 22.496], [0.841, 0.726, 22.297], [8.512, 0.994, 14.611], [5.881, 6.93, 15.906], [7.841, 5.985, 22.301], [4.368, 3.559, 19.186], [9.588, 9.07, 18.656], [9.592, 3.134, 24.308], [6.09, 5.944, 24.253], [4.876, 5.811, 18.192], [7.842, 1.989, 23.878], [0.643, 6.468, 17.223], [7.841, 8.707, 22.494], [2.59, 0.69, 24.247], [4.341, 1.985, 23.879], [0.766, 3.959, 19.95], [2.504, 10.091, 20.605], [3.889, 9.346, 18.128], [3.354, 4.311, 14.46], [4.197, 1.406, 16.374], [2.361, 7.456, 17.226], [2.578, 9.507, 10.911], [7.591, 5.461, 14.776], [9.503, 7.993, 16.933], [4.277, 1.37, 19.893], [3.035, 8.856, 14.628], [0.8, 10.157, 18.536], [5.489, 4.038, 16.279], [8.125, 2.883, 17.157], [4.464, 2.563, 12.94], [2.817, 5.276, 15.147], [9.291, 4.011, 14.34], [6.366, 9.914, 20.38], [5.868, 3.23, 15.093], [7.066, 1.882, 13.03], [8.204, 7.951, 19.711], [5.383, 4.92, 12.608], [7.81, 1.449, 13.828], [8.852, 4.962, 14.913], [1.661, 5.295, 15.584], [6.383, 8.35, 17.951]]}, "run_times": ["melt and quench of 2 cells with the learned potential PET-MAD, 64 runs (167 atoms): 2,798 to 6,594 s each on 4 vCPUs (AMD EPYC, Intel Xeon).", "r²SCAN relaxation, 121 runs (167 atoms): 194 to 1,022 s each on 16 vCPUs (AMD EPYC, Intel Xeon).", "HSE06 single point, 4 runs (167 atoms): 457 to 934 s each on 16 vCPUs (AMD EPYC, Intel Xeon)."]}